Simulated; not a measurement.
{"formula": "BiAuS2", "space_group": "Cm", "property": "spin–orbit splittings at the band edges", "method": {"name": "r²SCAN with spin–orbit coupling", "program": "dft", "known_error": "In our tests on 11 semiconductors with no atom heavier than tellurium, r²SCAN's split-off energies were typically 5% under the measured ones (in Carrier and Wei, arXiv:cond-mat/0403409), while its gaps are usually too narrow, and its spin splittings have had only one test against measurement (Sakano et al., arXiv:1205.3005)."}, "notes": ["The bands, and so the gap, were made self-consistent with spin–orbit coupling, with no atom moved.", "Coordinates of k are in the reciprocal axes of the conventional cell.", "The remaining notes are on the crystal's structure and ground state.", "Without spin–orbit coupling, the gap in r²SCAN+rVV10 of a compound of Pb, Bi or Po can be far wider than the real one, as it is in PbTe and Bi₂Te₃.", "With spin–orbit coupling a gap in r²SCAN+rVV10 is usually too narrow, so it needn't be nearer the real one than the gap without."], "caution": "Some of these results are doubtful; see the notes after them.", "values": {"r²SCAN_gap_without_the_coupling_eV": 1.23, "r²SCAN_gap_with_the_coupling_eV": 0.76, "valence_top_at": "near k = (0.08, 0, −0.08)", "conduction_bottom_at": "near k = (0, 0.25, 0)", "valence_spin_splitting_meV": 40, "valence_spin_splitting_coefficient_α_eV_Å": 0.36, "conduction_spin_splitting_meV": 690}, "structure": {"cell": {"a": 12.49, "b": 7.554, "c": 4.172, "beta": 98.77}, "sites": [["Bi", "2a", 0, 0, 0], ["Bi", "2a", 0.4176, 0, 0.0105], ["Au", "4b", 0.162, 0.2574, 0.3761], ["S", "2a", 0.1739, 0, 0.6976], ["S", "2a", 0.6329, 0, 0.0329], ["S", "4b", 0.3971, 0.2639, 0.596]], "relaxed_in": "r²SCAN+rVV10", "starting_structure": "a calculated one from the Alexandria database"}, "ground_state": {"method": "r²SCAN+rVV10", "program": "dft", "energy_above_hull_meV_per_atom": 69, "magnetic_order": "none"}, "notes_on_the_results": {"notes": ["In so narrow a gap the coupling may have inverted the bands, which this calculation doesn't check.", "Without the coupling, neither edge is a threefold level that lies clear of the other bands, so no split-off energy is given.", "Spins at the valence edge: the band's two branches lie 40 meV apart. The edge lies 0.128 Å⁻¹ from Γ, where time reversal makes them meet, and 13 meV higher than the band there. Near Γ they part by 2αk, with a linear coefficient α of 0.36 eV Å along [3 0 −2], 0.27 along [0 1 0], and next to nothing at right angles to both. The edge's offset is partly in a direction with less splitting, and parts the levels only as 0.066 Å⁻¹ would at the largest α. The spins mix Rashba's pattern with Dresselhaus's. Their component along any one axis makes up at most 60% of their squared length, with each direction of k weighted by its splitting squared. Rashba's pattern makes up 76% of the spins' squared length, with the same weights.", "Spins at the conduction edge: the band's two branches lie 690 meV apart, with their spins roughly along [1 0 3]. The edge is a valley away from the k-points at which time reversal makes them meet, so it has no linear coefficient. Of such points the band comes nearest to the edge at Γ, 302 meV higher, near which its branches part by 2αk, with α of 2.51 eV Å along [0 1 0], 0.99 along [0 0 1], and next to nothing at right angles to both.", "The remaining notes are on the crystal's structure and ground state.", "Another structure of this formula, one built by analogy with a form of AgBiS₂, in space group P3_221, lies 13 meV per atom below the crystal."]}, "run_times": {"this_property": ["r²SCAN single point, 2 runs (8 atoms): 9 s (48 k-points) and 18 s (210 k-points) on 4 vCPUs (AMD EPYC).", "r²SCAN single point with band energies, 4 runs (8 atoms, 48 k-points): from 13 s (bands at 30 k-points) to 21 s (bands at 105 k-points) on 4 vCPUs (AMD EPYC), summing to 65 s.", "r²SCAN+SOC single point with band energies (8 atoms, 48 k-points, with a search for the band edges over many further k-points): 31 s on 16 vCPUs (AMD EPYC).", "Together these used 14 vCPU-minutes."]}}